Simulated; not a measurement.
{"series": "addition to dangling bonds, as the reaction changes (crystal: Si; face: (110); cover of the other sites: H; at two top atoms that face each other across a trough (bare Ge and bare Ge))", "what_changes": "the reaction", "about": "These values are gathered from the members' own records, and the series may have further members that aren't given here. A pair of members is compared in the methods that have both. The methods disagree on it if two put it in opposite orders, each by more than any stated margin, and it's otherwise too close to tell if one is within that margin. Signs are counted likewise. A percentage is null where the mean size is within the margin. Agreement between methods doesn't show that they're right.", "quantities": [{"quantity": "the barrier from the lowest earlier minimum on the surface to the saddle, in eV", "methods_and_checks": ["Plane-wave PAW DFT on slabs in the DFT code, with no zero-point terms. A learned potential proposed the structures, r²SCAN+rVV10 converged them, and any other method is a single point on those. This sort of step missed our check against measurements. Against the measured activation energy of acetylene's sticking on Si(001), with zero-point terms added and the lowest of our mechanisms, r²SCAN+rVV10 was 0.50 eV too low (311% of its size). On the same structures the error was 0.48 eV (302%) in HSE06-D3(BJ), 0.41 eV (255%) in rev-vdW-DF2, 0.01 eV (6%) in RPBE. An apparent activation energy of sticking is only a rough measure of the saddle's energy from the gas. RPBE has no dispersion term, so can put a state that dispersion binds, as it does a large adsorbed molecule, far too high. The methods' agreement is therefore also counted without it."], "members": [{"member": "C₂H₂(g) → C₂H₂*", "note": "Its own record lists a doubt.", "r²SCAN+rVV10": 0.08, "HSE06-D3(BJ)": 0.11, "rev-vdW-DF2": 0.07, "RPBE": 0.17}, {"member": "C₂H₄(g) → C₂H₄*", "r²SCAN+rVV10": 0.18, "HSE06-D3(BJ)": 0.22, "rev-vdW-DF2": 0.14, "RPBE": 0.06}], "agreement": {"margin": 0.03, "all methods but RPBE": {"on_each_member's_sign": {"agree": 2, "disagree": 0}, "on_each_pair's_order": {"agree": 1, "disagree": 0}}, "all methods": {"on_each_member's_sign": {"agree": 2, "disagree": 0}, "on_each_pair's_order": {"agree": 0, "disagree": 1}}, "HSE06-D3(BJ) against r²SCAN+rVV10": {"on_each_member's_sign": {"agree": 2, "disagree": 0}, "on_each_pair's_order": {"agree": 1, "disagree": 0}, "mean_difference": 0.035, "mean_absolute_difference_as_percent_of_the_mean_size": 26.9, "mean_absolute_difference_in_changes_between_members_as_percent_of_their_mean_size": 10.0}, "rev-vdW-DF2 against r²SCAN+rVV10": {"on_each_member's_sign": {"agree": 2, "disagree": 0}, "on_each_pair's_order": {"agree": 1, "disagree": 0}, "mean_difference": -0.025, "mean_absolute_difference_as_percent_of_the_mean_size": 19.2, "mean_absolute_difference_in_changes_between_members_as_percent_of_their_mean_size": 30.0}, "RPBE against r²SCAN+rVV10": {"on_each_member's_sign": {"agree": 2, "disagree": 0}, "on_each_pair's_order": {"agree": 0, "disagree": 1}, "mean_difference": -0.015, "mean_absolute_difference_as_percent_of_the_mean_size": 80.8, "mean_absolute_difference_in_changes_between_members_as_percent_of_their_mean_size": 210.0}}}, {"quantity": "the largest rise on the whole way from the reactants to the products, any desorption included, in eV", "methods_and_checks": ["Plane-wave PAW DFT on slabs in the DFT code, with no zero-point terms. A learned potential proposed the structures, r²SCAN+rVV10 converged them, and any other method is a single point on those. This sort of step missed our check against measurements. Against the measured activation energy of acetylene's sticking on Si(001), with zero-point terms added and the lowest of our mechanisms, r²SCAN+rVV10 was 0.50 eV too low (311% of its size). On the same structures the error was 0.48 eV (302%) in HSE06-D3(BJ), 0.41 eV (255%) in rev-vdW-DF2, 0.01 eV (6%) in RPBE. An apparent activation energy of sticking is only a rough measure of the saddle's energy from the gas. RPBE has no dispersion term, so can put a state that dispersion binds, as it does a large adsorbed molecule, far too high. The methods' agreement is therefore also counted without it."], "members": [{"member": "C₂H₂(g) → C₂H₂*", "note": "Its own record lists a doubt.", "r²SCAN+rVV10": 0.08, "HSE06-D3(BJ)": 0.11, "rev-vdW-DF2": 0.07, "RPBE": 0.27}, {"member": "C₂H₄(g) → C₂H₄*", "r²SCAN+rVV10": 0.18, "HSE06-D3(BJ)": 0.22, "rev-vdW-DF2": 0.14, "RPBE": 0.22}], "agreement": {"margin": 0.03, "all methods but RPBE": {"on_each_member's_sign": {"agree": 2, "disagree": 0}, "on_each_pair's_order": {"agree": 1, "disagree": 0}}, "all methods": {"on_each_member's_sign": {"agree": 2, "disagree": 0}, "on_each_pair's_order": {"agree": 0, "disagree": 1}}, "HSE06-D3(BJ) against r²SCAN+rVV10": {"on_each_member's_sign": {"agree": 2, "disagree": 0}, "on_each_pair's_order": {"agree": 1, "disagree": 0}, "mean_difference": 0.035, "mean_absolute_difference_as_percent_of_the_mean_size": 26.9, "mean_absolute_difference_in_changes_between_members_as_percent_of_their_mean_size": 10.0}, "rev-vdW-DF2 against r²SCAN+rVV10": {"on_each_member's_sign": {"agree": 2, "disagree": 0}, "on_each_pair's_order": {"agree": 1, "disagree": 0}, "mean_difference": -0.025, "mean_absolute_difference_as_percent_of_the_mean_size": 19.2, "mean_absolute_difference_in_changes_between_members_as_percent_of_their_mean_size": 30.0}, "RPBE against r²SCAN+rVV10": {"on_each_member's_sign": {"agree": 2, "disagree": 0}, "on_each_pair's_order": {"agree": 0, "disagree": 1}, "mean_difference": 0.115, "mean_absolute_difference_as_percent_of_the_mean_size": 88.5, "mean_absolute_difference_in_changes_between_members_as_percent_of_their_mean_size": 150.0}}}, {"quantity": "the saddle's energy from the gas, in eV", "methods_and_checks": ["Plane-wave PAW DFT on slabs in the DFT code, with no zero-point terms. A learned potential proposed the structures, r²SCAN+rVV10 converged them, and any other method is a single point on those. This sort of step missed our check against measurements. Against the measured activation energy of acetylene's sticking on Si(001), with zero-point terms added and the lowest of our mechanisms, r²SCAN+rVV10 was 0.50 eV too low (311% of its size). On the same structures the error was 0.48 eV (302%) in HSE06-D3(BJ), 0.41 eV (255%) in rev-vdW-DF2, 0.01 eV (6%) in RPBE. An apparent activation energy of sticking is only a rough measure of the saddle's energy from the gas. RPBE has no dispersion term, so can put a state that dispersion binds, as it does a large adsorbed molecule, far too high. The methods' agreement is therefore also counted without it."], "members": [{"member": "C₂H₂(g) → C₂H₂*", "note": "Its own record lists a doubt.", "r²SCAN+rVV10": -0.07, "HSE06-D3(BJ)": -0.1, "rev-vdW-DF2": -0.07, "RPBE": 0.27}, {"member": "C₂H₄(g) → C₂H₄*", "r²SCAN+rVV10": -0.25, "HSE06-D3(BJ)": -0.29, "rev-vdW-DF2": -0.37, "RPBE": 0.22}], "agreement": {"margin": 0.03, "all methods but RPBE": {"on_each_member's_sign": {"agree": 2, "disagree": 0}, "on_each_pair's_order": {"agree": 1, "disagree": 0}}, "all methods": {"on_each_member's_sign": {"agree": 0, "disagree": 2}, "on_each_pair's_order": {"agree": 1, "disagree": 0}}, "HSE06-D3(BJ) against r²SCAN+rVV10": {"on_each_member's_sign": {"agree": 2, "disagree": 0}, "on_each_pair's_order": {"agree": 1, "disagree": 0}, "mean_difference": -0.035, "mean_absolute_difference_as_percent_of_the_mean_size": 21.9, "mean_absolute_difference_in_changes_between_members_as_percent_of_their_mean_size": 5.6}, "rev-vdW-DF2 against r²SCAN+rVV10": {"on_each_member's_sign": {"agree": 2, "disagree": 0}, "on_each_pair's_order": {"agree": 1, "disagree": 0}, "mean_difference": -0.06, "mean_absolute_difference_as_percent_of_the_mean_size": 37.5, "mean_absolute_difference_in_changes_between_members_as_percent_of_their_mean_size": 66.7}, "RPBE against r²SCAN+rVV10": {"on_each_member's_sign": {"agree": 0, "disagree": 2}, "on_each_pair's_order": {"agree": 1, "disagree": 0}, "mean_difference": 0.405, "mean_absolute_difference_as_percent_of_the_mean_size": 253.1, "mean_absolute_difference_in_changes_between_members_as_percent_of_their_mean_size": 72.2}}}, {"quantity": "the adsorption energy, in eV", "methods_and_checks": ["Plane-wave PAW DFT on slabs in the DFT code, with no zero-point terms. A learned potential proposed the structures, r²SCAN+rVV10 converged them, and any other method is a single point on those. This sort of step missed our check against measurements. Against the measured activation energy of acetylene's sticking on Si(001), with zero-point terms added and the lowest of our mechanisms, r²SCAN+rVV10 was 0.50 eV too low (311% of its size). On the same structures the error was 0.48 eV (302%) in HSE06-D3(BJ), 0.41 eV (255%) in rev-vdW-DF2, 0.01 eV (6%) in RPBE. An apparent activation energy of sticking is only a rough measure of the saddle's energy from the gas. RPBE has no dispersion term, so can put a state that dispersion binds, as it does a large adsorbed molecule, far too high. The methods' agreement is therefore also counted without it."], "members": [{"member": "C₂H₂(g) → C₂H₂*", "note": "Its own record lists a doubt.", "r²SCAN+rVV10": -0.15, "HSE06-D3(BJ)": -0.21, "rev-vdW-DF2": -0.15, "RPBE": 0.09}, {"member": "C₂H₄(g) → C₂H₄*", "r²SCAN+rVV10": -0.43, "HSE06-D3(BJ)": -0.51, "rev-vdW-DF2": -0.51, "RPBE": 0.17}], "agreement": {"margin": 0.03, "all methods but RPBE": {"on_each_member's_sign": {"agree": 2, "disagree": 0}, "on_each_pair's_order": {"agree": 1, "disagree": 0}}, "all methods": {"on_each_member's_sign": {"agree": 0, "disagree": 2}, "on_each_pair's_order": {"agree": 0, "disagree": 1}}, "HSE06-D3(BJ) against r²SCAN+rVV10": {"on_each_member's_sign": {"agree": 2, "disagree": 0}, "on_each_pair's_order": {"agree": 1, "disagree": 0}, "mean_difference": -0.07, "mean_absolute_difference_as_percent_of_the_mean_size": 24.1, "mean_absolute_difference_in_changes_between_members_as_percent_of_their_mean_size": 7.1}, "rev-vdW-DF2 against r²SCAN+rVV10": {"on_each_member's_sign": {"agree": 2, "disagree": 0}, "on_each_pair's_order": {"agree": 1, "disagree": 0}, "mean_difference": -0.04, "mean_absolute_difference_as_percent_of_the_mean_size": 13.8, "mean_absolute_difference_in_changes_between_members_as_percent_of_their_mean_size": 28.6}, "RPBE against r²SCAN+rVV10": {"on_each_member's_sign": {"agree": 0, "disagree": 2}, "on_each_pair's_order": {"agree": 0, "disagree": 1}, "mean_difference": 0.42, "mean_absolute_difference_as_percent_of_the_mean_size": 144.8, "mean_absolute_difference_in_changes_between_members_as_percent_of_their_mean_size": 128.6}}}, {"quantity": "the reaction energy, in eV", "methods_and_checks": ["Plane-wave PAW DFT on slabs in the DFT code, with no zero-point terms. A learned potential proposed the structures, r²SCAN+rVV10 converged them, and any other method is a single point on those. This sort of step missed our check against measurements. Against the measured activation energy of acetylene's sticking on Si(001), with zero-point terms added and the lowest of our mechanisms, r²SCAN+rVV10 was 0.50 eV too low (311% of its size). On the same structures the error was 0.48 eV (302%) in HSE06-D3(BJ), 0.41 eV (255%) in rev-vdW-DF2, 0.01 eV (6%) in RPBE. An apparent activation energy of sticking is only a rough measure of the saddle's energy from the gas. RPBE has no dispersion term, so can put a state that dispersion binds, as it does a large adsorbed molecule, far too high. The methods' agreement is therefore also counted without it."], "members": [{"member": "C₂H₂(g) → C₂H₂*", "note": "Its own record lists a doubt.", "r²SCAN+rVV10": -2.87, "HSE06-D3(BJ)": -2.99, "rev-vdW-DF2": -2.75, "RPBE": -2.23}, {"member": "C₂H₄(g) → C₂H₄*", "r²SCAN+rVV10": -2.25, "HSE06-D3(BJ)": -2.38, "rev-vdW-DF2": -2.12, "RPBE": -1.49}], "agreement": {"margin": 0.03, "all methods but RPBE": {"on_each_member's_sign": {"agree": 2, "disagree": 0}, "on_each_pair's_order": {"agree": 1, "disagree": 0}}, "all methods": {"on_each_member's_sign": {"agree": 2, "disagree": 0}, "on_each_pair's_order": {"agree": 1, "disagree": 0}}, "HSE06-D3(BJ) against r²SCAN+rVV10": {"on_each_member's_sign": {"agree": 2, "disagree": 0}, "on_each_pair's_order": {"agree": 1, "disagree": 0}, "mean_difference": -0.125, "mean_absolute_difference_as_percent_of_the_mean_size": 4.9, "mean_absolute_difference_in_changes_between_members_as_percent_of_their_mean_size": 1.6}, "rev-vdW-DF2 against r²SCAN+rVV10": {"on_each_member's_sign": {"agree": 2, "disagree": 0}, "on_each_pair's_order": {"agree": 1, "disagree": 0}, "mean_difference": 0.125, "mean_absolute_difference_as_percent_of_the_mean_size": 4.9, "mean_absolute_difference_in_changes_between_members_as_percent_of_their_mean_size": 1.6}, "RPBE against r²SCAN+rVV10": {"on_each_member's_sign": {"agree": 2, "disagree": 0}, "on_each_pair's_order": {"agree": 1, "disagree": 0}, "mean_difference": 0.7, "mean_absolute_difference_as_percent_of_the_mean_size": 27.3, "mean_absolute_difference_in_changes_between_members_as_percent_of_their_mean_size": 19.4}}}]}